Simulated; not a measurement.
{"formula": "BiZrSbO6", "space_group": "P-31c", "property": "refractive index and optical absorption", "method": {"name": "r²SCAN with spin–orbit coupling, by independent particles, with the shift that would give HSE06's gap without the coupling, and without excitons, local fields or phonons", "program": "dft", "known_error": "In our tests it missed 15 measured gaps of compounds of Tl, Pb or Bi by 0.4 eV on average, mostly too low, and eight refractive indices were 4% too high."}, "notes": ["Each transition is smeared by 0.1 eV, which limits how well an onset is placed.", "The remaining notes are on the crystal's structure and ground state.", "With spin–orbit coupling a gap in r²SCAN is usually too narrow, so it needn't be nearer the real one than the gap without."], "values": {"refractive_index_at_long_wavelengths": 2.17, "electronic_permittivity": 4.71, "refractive_index_at_589_nm": 2.25, "refractive_index_at_589_nm_by_polarisation": {"across c": 2.27, "along c": 2.22}, "birefringence_at_long_wavelengths": 0.055, "birefringence_at_589_nm": 0.049, "abbe_number": 19, "onset_of_direct_absorption_at_1_per_μm_eV": 3.33, "onset_above_band_gap_eV": 0.18, "onset_of_direct_absorption_at_10_per_μm_eV": 4.05, "direct_absorption_at_589_nm_per_μm": 0, "efficiency_of_an_ideal_solar_cell_0.5_μm_thick_by_direct_absorption_percent": 2.1}, "structure": {"cell": {"a": 5.432, "c": 9.808}, "sites": [["Bi", "2b", 0, 0, 0], ["Zr", "2c", "1/3", "2/3", 0.25], ["Sb", "2d", "2/3", "1/3", 0.25], ["O", "12i", 0.0157, 0.3717, 0.6389]], "relaxed_in": "r²SCAN", "starting_structure": "a calculated one from the Alexandria database"}, "ground_state": {"method": "r²SCAN", "program": "dft", "energy_above_hull_meV_per_atom": 89, "magnetic_order": "none"}, "notes_on_the_results": {"notes": ["Every transition is moved up by 0.78 eV, which without the coupling would make the least direct gap 3.42 eV, as in HSE06. The coupling narrows r²SCAN's least direct gap by 0.27 eV, to 2.37 eV, which the shift makes 3.15 eV. It narrows r²SCAN's band gap by 0.27 eV, and the same change turns the 3.42 eV in HSE06 into 3.15 eV.", "Some polarisation reaches 1 per μm at 3.19 eV, and at 3.67 eV all of them do, a spread of 0.48 eV. By axis, it is first reached at 3.67 eV across c and 3.19 eV along c.", "Up to 10 eV, the mean ε₂, smoothed, has a peak of 6.3 at 6.1 eV.", "Sunlight (AM1.5G) offers 1.2 mA/cm² above the band gap of 3.15 eV, of which a film 500 nm thick on a mirror, with no reflection at its front, absorbs 0.8. With only the radiative loss of a perfect absorber with that gap, a film's efficiency would be 2.1%.", "Without the coupling, by the same functional and shift, absorption would reach 1 per μm at 3.85 eV, which is 0.43 eV above its band gap of 3.42 eV; the spread between polarisations would be 0.89 eV; the index at 589 nm would be 2.19; the Abbe number would be 24.7; a film's efficiency would be 0.7%.", "The remaining notes are on the crystal's structure and ground state.", "Without spin–orbit coupling, a wide gap in r²SCAN of an oxide of Bi is typically within about 10% of the measured edge of absorption."]}, "run_times": {"this_property": ["r²SCAN single point (18 atoms, 48 k-points): 7 s on 4 vCPUs (AMD EPYC).", "HSE06 single point with band energies (18 atoms, 48 k-points, bands at 2 k-points): 32 s on 16 vCPUs (AMD EPYC).", "r²SCAN+SOC single point with band energies (18 atoms, 48 k-points, with a search for the band edges over many further k-points): 16 s on 16 vCPUs (AMD EPYC).", "r²SCAN+SOC single point with independent-particle optics (18 atoms, 75 k-points, 4,800-point k-mesh for the optics, 128 empty bands): 32 min on 32 vCPUs (AMD EPYC).", "r²SCAN single point with independent-particle optics (18 atoms, 75 k-points, 4,800-point k-mesh for the optics, 64 empty bands): 3.0 min on 16 vCPUs (AMD EPYC).", "r²SCAN single point with independent-particle optics (18 atoms, 75 k-points, 64 empty bands): 8.6 min on 4 vCPUs (AMD EPYC).", "Together these used 19 vCPU-hours."]}}